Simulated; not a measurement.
{"step": "Si–H + H′₂ → Si–H′ + HH′", "site": "a dangling bond on Si, backed by three C", "place": "0.8 Å into the 4H-SiC from interface 1, the Si face, (0001), of 4H-SiC under SiO₂", "stack": "SiO₂ on the polar faces of 4H-SiC", "series": ["a molecule that takes the H off one passivated site (at H183, a dangling bond on Si, backed by three C) in a stack of SiO₂ on the polar faces of 4H-SiC, by the molecule", "the step X–H + H′₂ → X–H′ + HH′ (X is the site's own atom), at the dangling bonds in a stack of SiO₂ on the polar faces of 4H-SiC"], "model": "The clean cell has 282 atoms and is 11.1 × 11.1 Å in the plane. It repeats 15 Å of 4H-SiC and 11 Å of amorphous SiO₂, with no vacuum. In the plane the 4H-SiC has r²SCAN's lattice constant (a = 3.078 Å). The film is one small, fully bonded network of about 2.2 g/cm³, which stands in for the glass. Interface 1 has 11 Si–O bonds to the film, with one C adatom on three Si. Interface 2 has eight C–Si and three C–O bonds to the film. The cell is one of 48 networks that were annealed by switching bonds under a model of springs, with eight H atoms on chosen sorts of site. The learned potential PET-MAD relaxed the lowest, and r²SCAN chose among eight for a low energy, a clean gap, a small field in the channel and a usual density. The cell was aged until 47 anneals and pushes with PET-MAD proposed nothing that r²SCAN put 0.01 eV lower. r²SCAN then relaxed its atoms and its period. A real interface has many local structures, and this is only one.", "method": "Plane-wave PAW DFT in our DFT code, with waves that fade out about a cutoff of 510 eV and end at 561, the one k-point (¼, ¼, ¼) and 0.01 eV of Gaussian smearing. A model of springs sketched routes for this step, with its possible partners and the sides from which they meet. PET-MAD and another learned potential followed those, and proposed 2 routes. The meta-GGA r²SCAN took a single point at each one's top, and relaxed the ends of each, with all atoms free in a fixed lattice. It ran a climbing-image nudged elastic band of five inner images on 1 of them. The screened hybrid HSE06 then relaxed that route's ends and band again. The values in the double range-separated hybrid HISS are single points on HSE06's structures. The values in r²SCAN+rVV10 and the GGA RPBE are single points on r²SCAN's structures. The periodic images of each stage's fitted dipole are removed by this study's own model of layered dielectrics. Every functional's start, top and end were solved with a search for lower electronic states. This is one step at one site of one model, and another mechanism can be lower. The energies have no vibrations, tunnelling or temperature.", "known_errors": "Against 10 measured activation energies of H₂'s reaction with dangling bonds and of the H's loss, with zero-point terms, HSE06 was 0.35 eV off on average (16% of their size). That missed our marks, but beat predicting no change between like cases. The others' mean misses were: HISS 0.36 eV (17%), r²SCAN 0.39 eV (18%). At the Si and Ge of a channel, its barriers counted from H₂ in the gas were on average 0.33 eV too low (21%), and its energies to free an H atom 0.48 eV too high (18%). Some of the measured barriers count from H₂ dissolved in the oxide, which could move that first error by 0.1 eV (6%) either way. Those are all in Si, SiGe, SiC or SiO₂, and no other material's, passivant's or step's energy was checked. In 162 cases drawn at random, a wider search from another seed found a top over 0.1 eV lower in r²SCAN for 11, by up to 1.05 eV (65% of its barrier). In 124 cases, VASP's r²SCAN barrier on the same structures differed by 0.01 eV on average (0.9%).", "notes": ["In HSE06 and r²SCAN the program warned that an end may lie above its minimum, which would make the barrier from it too low.", "In r²SCAN another route's start, with the reactants placed otherwise, lies 0.06 eV under this one's, so the barrier from there is that much higher.", "In r²SCAN another route's end, with the products placed otherwise, lies 0.06 eV under this one's, so the barrier from there is that much higher."], "conventions": "The reaction energy is the end's less the start's. Each is this route's own local minimum, with the reactants or the products side by side, and their lowest form can lie well under it. Atoms keep their numbers in the clean stack, but for added ones and the site's own H, which follow those, and z runs across the layers. Each near atom is given in one periodic image, so a bond may cross the cell's edge. An IAO charge is an atom's charge in our DFT code's intrinsic atomic orbitals.", "bonds_in_HSE06": {"broken": ["Si171–H283", "H284–H285"], "formed": ["Si171–H284", "H283–H285"]}, "barrier_eV": {"HSE06": 2.7, "HISS": 2.91, "r²SCAN": 2.65, "r²SCAN+rVV10": 2.62, "RPBE": 2.52}, "reverse_barrier_eV": {"HSE06": 2.7, "HISS": 2.9, "r²SCAN": 2.65, "r²SCAN+rVV10": 2.62, "RPBE": 2.51}, "reaction_energy_eV": {"HSE06": 0.0, "HISS": 0.0, "r²SCAN": 0.0, "r²SCAN+rVV10": 0.0, "RPBE": 0.0}, "eV over the neutral passivated site alone and H₂ in the gas": {"start": {"HSE06": 0.19, "HISS": 0.16, "r²SCAN": 0.13, "r²SCAN+rVV10": 0.02, "RPBE": 0.41}, "top": {"HSE06": 2.9, "HISS": 3.06, "r²SCAN": 2.78, "r²SCAN+rVV10": 2.64, "RPBE": 2.93}, "end": {"HSE06": 0.19, "HISS": 0.16, "r²SCAN": 0.13, "r²SCAN+rVV10": 0.02, "RPBE": 0.41}}, "agreement_of_the_functionals": {"spread_of_the_barrier": "0.39 eV, or 14% of HSE06's barrier", "all_give_the_reaction_energy_one_sign": true}, "paths": {"HSE06": {"distance_along_it_angstrom": [0.0, 2.11, 3.74, 5.67, 7.31, 8.94, 10.51], "uncorrected_energy_eV": [0.0, -0.04, 0.18, 2.7, 1.0, 0.21, 0.0], "lengths_angstrom": {"Si171–H283": [1.46, 1.46, 1.46, 1.7, 2.77, 3.5, 3.88], "Si171–H284": [4.36, 3.93, 3.13, 1.76, 1.45, 1.45, 1.46], "H283–H285": [2.52, 2.25, 1.77, 0.94, 0.73, 0.74, 0.74], "H284–H285": [0.74, 0.74, 0.75, 1.15, 1.63, 2.22, 2.95]}}, "r²SCAN": {"distance_along_it_angstrom": [0.0, 2.2, 4.34, 6.05, 8.36, 10.5, 10.97], "uncorrected_energy_eV": [0.0, -0.03, 0.61, 2.65, 0.47, 0.01, 0.0], "lengths_angstrom": {"Si171–H283": [1.46, 1.46, 1.47, 2.15, 3.24, 3.99, 3.95], "Si171–H284": [4.44, 3.91, 2.81, 2.09, 1.44, 1.46, 1.46], "H283–H285": [2.59, 2.22, 1.49, 0.77, 0.73, 0.74, 0.74], "H284–H285": [0.74, 0.74, 0.76, 1.86, 1.86, 2.99, 3.01]}}}, "hydrogen's_vibrations_in_r²SCAN": {"moving_atoms_with_all_others_held": ["H283", "H284", "H285"], "harmonic_modes_per_cm": {"start": [125, 181, 246, 340, 528, 793, 853, 2347, 4453], "top": ["583i", 347, 471, 549, 736, 851, 1015, 1319, 3921], "end": [131, 188, 247, 342, 527, 793, 853, 2346, 4452]}, "zero_point_energy_to_add_eV": {"barrier": {"H": -0.041, "D": -0.029}, "reverse_barrier": {"H": -0.042, "D": -0.029}, "reaction_energy": {"H": 0.001, "D": 0.001}}}, "rates": {"about": "Estimates as (kT/h) exp(−barrier/kT), with any zero-point term above, and with no entropy or tunnelling. They are for atoms that already lie as at that end, so the supply of a reactant isn't in them. A barrier under 0.15 eV has none, nor has a path with no top between its ends, or an end that is held or that lies over a dip. The isotope ratio is from the harmonic partition functions of the modes above. An error of 0.1 eV is a factor of 18 at 125 °C, and of 6 at 400 °C.", "forward at 125 °C": {"log10_per_second": {"HSE06": -20.7, "HISS": -23.4, "r²SCAN": -20.1, "r²SCAN+rVV10": -19.7, "RPBE": -18.5}, "spread_in_decades": 4.9, "rate_over_that_with_D_for_every_moving_H": 2.4}, "forward at 400 °C": {"log10_per_second": {"HSE06": -6.8, "HISS": -8.3, "r²SCAN": -6.4, "r²SCAN+rVV10": -6.2, "RPBE": -5.4}, "spread_in_decades": 2.9, "rate_over_that_with_D_for_every_moving_H": 2.0}, "reverse at 125 °C": {"log10_per_second": {"HSE06": -20.7, "HISS": -23.3, "r²SCAN": -20.1, "r²SCAN+rVV10": -19.7, "RPBE": -18.3}, "spread_in_decades": 5.0, "rate_over_that_with_D_for_every_moving_H": 2.4}, "reverse at 400 °C": {"log10_per_second": {"HSE06": -6.8, "HISS": -8.3, "r²SCAN": -6.4, "r²SCAN+rVV10": -6.2, "RPBE": -5.3}, "spread_in_decades": 3.0, "rate_over_that_with_D_for_every_moving_H": 2.0}}, "electrons_in_HSE06": {"gap of 4H-SiC, eV": 3.13, "start": {"iao_charges": {"H283": -0.11, "H284": 0.0, "H285": 0.0, "Si171": 0.9}}, "top": {"iao_charges": {"H283": -0.07, "H284": -0.26, "H285": 0.17, "Si171": 1.05}, "localised orbitals over the valence edge of 4H-SiC": [{"eV": -0.18, "spin": "both", "filling": 1.0, "largest_shares": {"H284": 0.24, "H283": 0.12, "C156": 0.1, "C155": 0.05}}]}, "end": {"iao_charges": {"H283": 0.0, "H284": -0.11, "H285": 0.0, "Si171": 0.9}}}, "ends_in_HSE06": {"start": [{"atom": "H283", "bonds_angstrom": {"Si171": 1.458}}, {"atom": "H284", "bonds_angstrom": {"H285": 0.741}}, {"atom": "H285", "bonds_angstrom": {"H284": 0.741}}, {"atom": "Si171", "bonds_angstrom": {"H283": 1.458, "C156": 1.883, "C153": 1.887, "C155": 1.902}, "bond_angles_degrees": [103.4, 107.3, 108.7, 112.2, 112.4, 112.8]}], "end": [{"atom": "H283", "bonds_angstrom": {"H285": 0.741}}, {"atom": "H284", "bonds_angstrom": {"Si171": 1.458}}, {"atom": "H285", "bonds_angstrom": {"H283": 0.741}}, {"atom": "Si171", "bonds_angstrom": {"H284": 1.458, "C156": 1.883, "C153": 1.887, "C155": 1.902}, "bond_angles_degrees": [103.3, 107.3, 108.7, 112.2, 112.4, 112.9]}]}, "near_atoms_in_HSE06_angstrom": {"start": {"H285": [-0.98, 0.48, 1.91], "H283": [0.41, 0.19, -0.17], "H284": [-0.7, 0.24, 2.55], "Si171": [0.57, 0.11, -1.62], "O264": [1.64, -0.21, 1.56], "C153": [-1.14, -0.43, -2.22], "O277": [-2.43, 0.99, -0.04], "Si211": [1.55, -1.82, 1.57], "Si220": [2.24, 1.3, 1.59], "C156": [1.02, 1.84, -2.22], "C155": [1.93, -1.1, -2.16], "O226": [1.13, -2.46, 0.14], "Si179": [-2.36, 0.86, -1.67], "O241": [2.48, 1.99, 0.13], "Si168": [1.39, -2.76, -1.47], "O236": [1.26, 2.15, 2.55], "O281": [0.66, -2.34, 2.81], "Si174": [2.7, 2.26, -1.49], "Si138": [-1.11, -0.4, -4.12], "O229": [-3.24, 1.97, 2.18], "O247": [-3.08, -0.49, 3.22], "Si140": [1.91, -1.11, -4.06], "Si141": [1.04, 1.84, -4.1]}, "top, those over 0.1 Å from the start": {"H285": [0.0, 0.0, 0.0], "H283": [0.06, 0.93, -0.17], "H284": [-0.05, -1.09, -0.34], "Si171": [0.47, 0.06, -1.57], "O264": [1.56, -0.24, 1.43], "O226": [1.39, -2.71, 0.22], "O236": [1.18, 2.07, 2.55]}, "end, those over 0.1 Å from the start": {"H285": [-0.7, 0.25, 2.56], "H283": [-0.99, 0.48, 1.92], "H284": [0.41, 0.19, -0.17]}}, "run_times": ["r²SCAN relaxation in our DFT code (282 atoms): 48 s on 16 vCPUs (AMD EPYC).", "r²SCAN single point with a search for lower states in our DFT code, 4 runs (282 to 284 atoms): 100 to 237 s each on 16 vCPUs (AMD EPYC, Intel Xeon).", "sketches of the reaction's routes from a model of springs: 3 s on 2 vCPUs (AMD EPYC).", "searches for saddles and their ends with a learned potential, and not DFT (284 atoms): 18 s on one shared H100.", "r²SCAN single point in our DFT code, 2 runs (284 atoms): 38 to 48 s each on 16 vCPUs (AMD EPYC, Intel Xeon).", "r²SCAN relaxation of a reaction's end in our DFT code, 4 runs (284 atoms): 152 to 200 s each on 16 vCPUs (AMD EPYC 9755, Intel Xeon, Intel Xeon 6975P-C).", "search of the reaction's routes with the learned potential PET-MAD (284 atoms): 1,365 s on 16 vCPUs (AMD EPYC).", "r²SCAN elastic band in our DFT code (284 atoms): 1,998 s on 16 vCPUs (Intel Xeon).", "HSE06 relaxation in our DFT code (282 atoms): 221 s on 16 vCPUs (AMD EPYC).", "HSE06 single point with a search for lower states in our DFT code (282 atoms): 29 s on one H200.", "HSE06 relaxation of a reaction's end in our DFT code, 2 runs (284 atoms): 415 to 513 s each on 16 vCPUs (Intel Xeon).", "HSE06 elastic band in our DFT code (284 atoms): 2,889 s on 32 vCPUs (Intel Xeon).", "HSE06 single point with a search for lower states in our DFT code, 2 runs (284 atoms): 555 to 592 s each on 32 vCPUs (AMD EPYC).", "HSE06 single point with a search for lower states in our DFT code (284 atoms): 30 s on one H100.", "HISS single point with a search for lower states in our DFT code, 2 runs (284 atoms): 44 s each on one H100.", "HISS single point with a search for lower states in our DFT code (282 atoms): 53 s on one H200.", "HISS single point with a search for lower states in our DFT code (284 atoms): 972 s on 32 vCPUs (Intel Xeon).", "RPBE single point with a search for lower states in our DFT code, 4 runs (282 to 284 atoms): 71 to 169 s each on 16 vCPUs (AMD EPYC, AMD EPYC 9755).", "r²SCAN+rVV10 single point with a search for lower states in our DFT code, 4 runs (282 to 284 atoms): 80 to 218 s each on 16 vCPUs (AMD EPYC, Intel Xeon).", "r²SCAN displacements of hydrogen in our DFT code, 3 runs (284 atoms): 448 to 596 s each on 16 vCPUs (Intel Xeon)."]}